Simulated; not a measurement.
{"formula": "HgZn3O4", "space_group": "Pmn2_1", "property": "Seebeck coefficient against doping and temperature", "of": {"carriers": "holes"}, "method": {"name": "Boltzmann equation at a constant relaxation time, on r²SCAN's bands with spin–orbit coupling", "program": "The DFT code and BoltzTraP2 26.3.1", "known_error": "In our tests on six undoped semimetals at 300 K, it had the wrong sign in four, and missed the measured coefficients by 9 to 177 μV/K. In later tests with the DFT code on ScAs and WSi₂, whose bands overlap by over 1 eV, it had the right signs, and missed their small coefficients by up to 7 μV/K. In our tests on 18 doped crystals with gaps under 1 eV in r²SCAN, it missed 76 measured coefficients by 24 μV/K in the median, and nine in ten by under 100."}, "notes": ["BoltzTraP2 interpolated the bands from 67 k-points that symmetry leaves distinct, and misses further points near the edges by about 3 meV.", "The undoped values hang on the gap, and the coefficient above all on the assumption that electrons and holes have the same relaxation time.", "Each mass is that of one parabolic band with as many holes and the same conductivity or Seebeck coefficient. Those are of the holes alone, and count the undoped crystal's own among them.", "The values without an axis are for grains of all orientations side by side.", "While one sign of carrier conducts, the coefficient depends on how the relaxation time changes with energy, and not on its length. The second set of values has scattering in proportion to the density of states, which in doped crystals missed measurements by more, nearly always falling short, and sometimes had the wrong sign.", "Doping only moves the Fermi level in the static crystal's bands, which is crude at 10²¹ per cm³. Phonon drag and polarons are left out, and whether the crystal can be so doped or so heated isn't calculated.", "The remaining notes are on the crystal's structure and ground state.", "The ground state's two gaps alone don't show whether spin–orbit coupling has inverted the bands.", "The gap of an oxide of Zn, Cd, In or tetravalent Sn in r²SCAN is often half the real one."], "caution": "Some of these results are doubtful; see the notes after them.", "structure": {"cell": {"a": 6.677, "b": 5.777, "c": 5.411}, "sites": [["Hg", "2a", 0, 0.1637, 0], ["Zn", "2a", 0, 0.8217, 0.4977], ["Zn", "4b", 0.2486, 0.336, 0.4956], ["O", "2a", 0, 0.157, 0.4234], ["O", "2a", 0, 0.7935, 0.861], ["O", "4b", 0.2266, 0.6501, 0.3578]], "relaxed_in": "r²SCAN", "starting_structure": "a calculated one from the Alexandria database"}, "values": {"net_doping_per_cm3": [1e+18, 1e+19, 1e+20, 1e+21], "seebeck_coefficient_microvolt_per_K": {"300 K": [-116, 274, 217, 91], "600 K": [-104, -54, 261, 157], "900 K": [-94, -80, 133, 195]}, "seebeck_coefficient_with_scattering_by_density_of_states_microvolt_per_K": {"300 K": [-136, -249, -63, 46], "600 K": [-63, -88, -191, -19], "900 K": [-50, -58, -114, -159]}, "seebeck_coefficient_by_axis_microvolt_per_K": {"a": {"300 K": [-97, 261, 187, 88], "600 K": [-99, -50, 243, 146], "900 K": [-91, -78, 120, 182]}, "b": {"300 K": [-130, 282, 241, 92], "600 K": [-103, -52, 270, 158], "900 K": [-91, -76, 140, 196]}, "c": {"300 K": [-131, 294, 240, 94], "600 K": [-113, -61, 276, 167], "900 K": [-101, -86, 141, 209]}}, "conductivity_over_relaxation_time_1e18_per_ohm_m_s": {"300 K": [0.17, 0.18, 1.4, 12], "600 K": [1.2, 0.9, 1.4, 12], "900 K": [2.8, 2.5, 2.1, 11]}, "conductivity_over_relaxation_time_by_axis_1e18_per_ohm_m_s": {"a": {"300 K": [0.21, 0.26, 1.8, 13], "600 K": [1.4, 1.0, 1.6, 13], "900 K": [3.1, 2.7, 2.3, 12]}, "b": {"300 K": [0.16, 0.15, 1.2, 13], "600 K": [1.2, 0.89, 1.4, 12], "900 K": [2.7, 2.5, 2.1, 12]}, "c": {"300 K": [0.13, 0.12, 1.0, 11], "600 K": [1.1, 0.77, 1.2, 11], "900 K": [2.6, 2.3, 1.9, 11]}}, "undoped_seebeck_coefficient_microvolt_per_K": {"300 K": -146, "600 K": -107, "900 K": -95}, "undoped_seebeck_coefficient_with_scattering_by_density_of_states_microvolt_per_K": {"300 K": -102, "600 K": -60, "900 K": -49}, "undoped_seebeck_coefficient_by_axis_microvolt_per_K": {"a": {"300 K": -135, "600 K": -102, "900 K": -92}, "b": {"300 K": -150, "600 K": -106, "900 K": -92}, "c": {"300 K": -158, "600 K": -116, "900 K": -102}}, "undoped_conductivity_over_relaxation_time_1e18_per_ohm_m_s": {"300 K": 0.25, "600 K": 1.3, "900 K": 2.8}, "undoped_conductivity_over_relaxation_time_by_axis_1e18_per_ohm_m_s": {"a": {"300 K": 0.3, "600 K": 1.4, "900 K": 3.1}, "b": {"300 K": 0.24, "600 K": 1.2, "900 K": 2.8}, "c": {"300 K": 0.19, "600 K": 1.1, "900 K": 2.6}}, "undoped_carriers_of_each_sign_per_cm3": {"300 K": 6.9e+17, "600 K": 5.8e+18, "900 K": 1.8e+19}, "fermi_level_below_the_valence_band_top_eV": {"300 K": [-0.09, -0.04, 0.03, 0.14], "600 K": [-0.18, -0.14, -0.04, 0.12], "900 K": [-0.26, -0.24, -0.12, 0.08]}, "conductivity_mass_in_electron_masses": {"300 K": [1.8, 1.9, 2.1, 2.3], "600 K": [2.2, 2.2, 2.2, 2.4], "900 K": [2.4, 2.4, 2.4, 2.5]}, "seebeck_mass_in_electron_masses": {"300 K": [2.0, 2.0, 2.4, 3.2], "600 K": [2.9, 2.9, 3.0, 3.3], "900 K": [3.1, 3.1, 3.1, 3.2]}, "highest_power_factor_over_relaxation_time_1e10_W_per_m_K2_s": {"300 K": 10, "600 K": 29, "900 K": 43}, "doping_at_that_power_factor_per_cm3": {"300 K": 9e+20, "600 K": 1e+21, "900 K": 1e+21}, "seebeck_coefficient_at_that_power_factor_microvolt_per_K": {"300 K": 96, "600 K": 157, "900 K": 195}, "with_a_coefficient_of_at_least_100_microvolt_per_K": {"highest_power_factor_over_relaxation_time_1e10_W_per_m_K2_s": {"300 K": 10}, "doping_at_that_power_factor_per_cm3": {"300 K": 8e+20}, "seebeck_coefficient_at_that_power_factor_microvolt_per_K": {"300 K": 102}}, "gap_of_these_bands_eV": 0.08}, "ground_state": {"method": "r²SCAN", "program": "dft", "energy_above_hull_meV_per_atom": 54, "magnetic_order": "none"}, "notes_on_the_results": {"notes": ["The undoped crystal's own electrons and holes change the coefficient by 10 μV/K or more up to 10¹⁹ per cm³ at 300 K, up to 10²⁰ at 600 K and up to 10²⁰ at 900 K, and the second set's often at heavier doping and lower temperature too. Those values, of which some even have their sign reversed, hang on the gap, and on giving electrons and holes the same relaxation time. r²SCAN usually makes a gap too narrow. HSE06 gives these bands a gap of 1.22 eV.", "The bands have a gap of 0.08 eV, against a gap of 0.11 eV without spin–orbit coupling. A narrow gap or an overlap can change much with the method, and these results with it.", "Within 0.3 eV of their top, the valence bands have maxima at Γ (one valley), at Γ (one valley, 0.07 eV lower) and at Γ (one valley, 0.19 eV lower).", "The highest power factor is sought among the dopings of 10¹⁷ to 10²¹ per cm³ that give the coefficient the carriers' own sign, and leave the Fermi level within 0.5 eV of the gap. At 600 and 900 K it is still rising at one of those limits. At 300 K its coefficient is under 100 μV/K in size, so the carriers' own conduction of heat would leave a poor thermoelectric."]}, "run_times": {"this_property": ["r²SCAN+SOC single point with band energies, 4 runs (16 atoms, 96 k-points): from 17 s (bands at 4 k-points) to 35 s (bands at 45 k-points) on 16 vCPUs (AMD EPYC), summing to 1.7 min.", "BoltzTraP2, band interpolation and Boltzmann transport (16 atoms, 18 bands, 67 irreducible k-points): 18 s on 4 vCPUs (AMD EPYC).", "BoltzTraP2, band interpolation and search for valleys (16 atoms, 18 bands, 67 irreducible k-points): 13 s on 4 vCPUs (AMD EPYC).", "Together these used 29 vCPU-minutes."]}}